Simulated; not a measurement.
{"formula": "Ta2VMn", "space_group": "P4/mmm", "property": "magnetic moments under pressure", "method": {"name": "r²SCAN, from cells of slightly less and more volume with the shape and atoms relaxed, at 0 K", "program": "dft", "known_error": "In our tests of r²SCAN on three strongly magnetic metals, the net moment's fall with pressure was within 12% of the measured one in two of them, but three times too small in YFe₂, and in 29 crystals whose d ln m/d ln V was 1 or more, another meta-GGA found no magnetic order in half, and typically differed by a factor of two in the rest."}, "notes": ["The values leave out spin–orbit coupling.", "The remaining notes are on the crystal's structure and ground state.", "r²SCAN can give a metal moments that are too large, or that the real one lacks, and can choose the wrong order."], "caution": "Some of these results are doubtful; see the notes after them.", "structure": {"cell": {"a": 3.077, "c": 6.344}, "sites": [["Ta", "2g", 0, 0, 0.262], ["V", "1c", 0.5, 0.5, 0], ["Mn", "1d", 0.5, 0.5, 0.5]], "relaxed_in": "r²SCAN", "starting_structure": "a calculated one from the Alexandria database"}, "values": {"log_moment_slope_with_log_volume": 8.05, "hydrostatic_bulk_modulus_GPa": 196}, "ground_state": {"method": "r²SCAN", "program": "dft", "energy_above_hull_meV_per_atom": 82, "magnetic_order": "antiferromagnetic"}, "notes_on_the_results": {"notes": ["With 2% less and more volume (steps of 0.02 in ln V), and the shape and atoms relaxed, in the same magnetic order, the pressure changes by +3.97 and −3.85 GPa, which is a bulk modulus of 196 GPa. Each 1% of volume changes a by 0.29% and c by 0.42%.", "The integral of the spin density's size, which is 0.34 μB per atom, changes by −19.22% when squeezed and by +13.00% when stretched, so d ln m/d ln V is 8.05.", "Its elastic constants give a hydrostatic bulk modulus of 177 GPa instead, so the modulus and any slopes are rough."]}, "run_times": {"this_property": ["r²SCAN relaxation in a fixed cell, 5 runs (8 atoms, 720 k-points, spin-polarised): from 24 s (1 step) to 37 s (3 steps) on 16 vCPUs (Intel Xeon), summing to 2.6 min."]}}